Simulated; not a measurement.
{"formula": "BaCe2NpN5", "space_group": "Immm", "property": "band gap", "method": {"name": "HSE06, without phonons or spin–orbit coupling", "program": "dft", "known_error": "We have no test on such magnets, and in our tests on four magnetic dioxides of actinides HSE06 missed the measured gap by 0.3 eV on average."}, "notes": ["Whether the gap is direct is judged in the zone of the magnetic cell, which is twice as large as the crystal's primitive cell and folds its bands.", "Spin–orbit coupling, which is left out, splits a partly filled f shell, and may change this gap markedly.", "The remaining notes are on the crystal's structure and ground state.", "r²SCAN leaves the 4f electron of trivalent Ce at the Fermi level, which can make an insulator a metal. A partly filled 4f shell has several states in r²SCAN, and a calculation can end in one that is up to 0.1 eV per atom above the lowest.", "A partly filled 5f shell has several states in r²SCAN, and a calculation can end in one that is up to 0.1 eV per atom above the lowest, with another gap and another ranking of the magnetic orders.", "The ground state's moments on neptunium are the spins alone, without the orbital moments that spin–orbit coupling brings. The real moments on neptunium, and their order, may be quite different, or they may vanish.", "r²SCAN puts the filled 5f levels of neptunium too high and the empty ones too low, so the real gap may be much wider than r²SCAN's.", "r²SCAN can choose the wrong magnetic order, or give one to a crystal that really has none."], "caution": "Some of these results are doubtful; see the notes after them.", "values": {"band_gap_eV": 0.52, "gap_type": "direct", "least_direct_gap_eV": 0.52, "band_gap_with_spin_orbit_eV": null}, "structure": {"cell": {"a": 4.143, "b": 6.168, "c": 11.783}, "sites": [["Ba", "2a", 0, 0, 0], ["Ce", "4j", 0.5, 0, 0.2779], ["Np", "2c", 0.5, 0.5, 0], ["N", "2d", 0.5, 0, 0.5], ["N", "8l", 0, 0.2327, 0.3573]], "relaxed_in": "r²SCAN", "starting_structure": "a calculated one from the Alexandria database"}, "ground_state": {"method": "r²SCAN", "program": "dft", "energy_above_hull_meV_per_atom": 7, "band_gap_eV": 0.1, "band_gap_with_spin_orbit_eV": 0.1, "magnetic_order": "antiferromagnetic"}, "notes_on_the_results": {"notes": ["HSE06's state is the lower of two that were found with the d or f orbitals filled differently, by 19 meV per atom.", "HSE06 with spin–orbit coupling isn't set up here for magnets. The change that the coupling makes in r²SCAN would leave a gap of 0.52 eV, but what it does to this partly filled shell there needn't hold in HSE06."]}, "run_times": {"this_property": ["HSE06 single point with band energies, 3 runs (18 atoms, 30 k-points, bands at 10 k-points, spin-polarised): 9.3 to 9.9 min each on 16 vCPUs (AMD EPYC), summing to 29 min.", "PBEsol+U single point, 2 runs (18 atoms, 8 k-points, spin-polarised): 24 to 29 s each on 4 vCPUs (AMD EPYC).", "PBEsol+U search for the lowest filling of the orbitals (18 atoms, 8 k-points, spin-polarised, light settings): 57 s on 4 vCPUs (AMD EPYC).", "Together these used 7.8 vCPU-hours."]}}